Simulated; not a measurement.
{"formula": "NaEr(PO4)F", "space_group": "C2/m", "property": "Seebeck coefficient against doping and temperature", "of": {"carriers": "electrons"}, "method": {"name": "Boltzmann equation at a constant relaxation time, on r²SCAN's bands with spin–orbit coupling", "program": "VASP 6.6.1 and BoltzTraP2 26.3.1", "known_error": "In our only tests with gaps over 1 eV in r²SCAN, on three oxides and TiCoSb, whose gaps reach 2.2 eV, it fell short of all 14 measured coefficients, typically by a third."}, "notes": ["The bands are VASP's, with its own PAW files, since our DFT code can't give spin–orbit coupling with the PAW files that we made to hold 4f in the core. So their gap without the coupling can differ from the ground state's.", "BoltzTraP2 interpolated the bands from 132 k-points that symmetry leaves distinct, and misses further points near the edges by about 2 meV.", "Each mass is that of one parabolic band with as many electrons and the same conductivity or Seebeck coefficient.", "The values without an axis are for grains of all orientations side by side. In so low a symmetry the axes are the conductivity's principal ones, which are found anew at each doping and temperature.", "While one sign of carrier conducts, the coefficient depends on how the relaxation time changes with energy, and not on its length. The second set of values has scattering in proportion to the density of states, which in doped crystals missed measurements by more, nearly always falling short, and sometimes had the wrong sign.", "The highest power factor is sought among the dopings of 10¹⁷ to 10²¹ per cm³ that give the coefficient the carriers' own sign, and leave the Fermi level within 0.5 eV of the gap.", "Doping only moves the Fermi level in the static crystal's bands, which is crude at 10²¹ per cm³. Phonon drag and polarons are left out, and whether the crystal can be so doped or so heated isn't calculated.", "The remaining notes are on the crystal's structure and ground state.", "Er is calculated as trivalent, with its 4f electrons held in the core, so their moment and levels are left out. Its PAW file is pslibrary's, regenerated with an added f projector that was set by agreement with VASP.", "The gap in r²SCAN is usually too narrow, but the 4f levels that are left out, above all Pr's and Tb's, can really lie inside a wide gap, and make the real one narrower still."], "caution": "Some of these results are doubtful; see the notes after them.", "structure": {"cell": {"a": 8.849, "b": 6.876, "c": 6.423, "beta": 106.17}, "sites": [["Na", "4g", 0, 0.2058, 0], ["Er", "4i", 0.2165, 0, 0.6158], ["P", "4i", 0.3462, 0, 0.2236], ["O", "4i", 0.2418, 0, 0.9894], ["O", "4i", 0.4802, 0, 0.7715], ["O", "8j", 0.1949, 0.3232, 0.654], ["F", "4i", 0.0186, 0, 0.3118]], "relaxed_in": "r²SCAN", "starting_structure": "a measured one from the Crystallography Open Database"}, "values": {"net_doping_per_cm3": [1e+18, 1e+19, 1e+20, 1e+21], "seebeck_coefficient_microvolt_per_K": {"300 K": [-404, -213, -68, null], "600 K": [-494, -298, -125, null], "900 K": [-548, -351, -168, null]}, "seebeck_coefficient_with_scattering_by_density_of_states_microvolt_per_K": {"300 K": [-356, -171, -43, null], "600 K": [-445, -251, -88, null], "900 K": [-498, -302, -125, null]}, "seebeck_coefficient_by_axis_microvolt_per_K": {"best conducting": {"300 K": [-405, -214, -68, null], "600 K": [-494, -299, -126, null], "900 K": [-549, -353, -170, null]}, "second": {"300 K": [-404, -213, -68, null], "600 K": [-494, -298, -125, null], "900 K": [-548, -351, -168, null]}, "third": {"300 K": [-404, -213, -67, null], "600 K": [-493, -297, -124, null], "900 K": [-546, -350, -166, null]}}, "conductivity_over_relaxation_time_1e18_per_ohm_m_s": {"300 K": [0.056, 0.56, 5.3, null], "600 K": [0.054, 0.54, 5.2, null], "900 K": [0.053, 0.53, 5.1, null]}, "conductivity_over_relaxation_time_by_axis_1e18_per_ohm_m_s": {"best conducting": {"300 K": [0.059, 0.59, 5.7, null], "600 K": [0.058, 0.58, 5.6, null], "900 K": [0.056, 0.56, 5.5, null]}, "second": {"300 K": [0.056, 0.56, 5.4, null], "600 K": [0.055, 0.55, 5.3, null], "900 K": [0.053, 0.53, 5.2, null]}, "third": {"300 K": [0.052, 0.52, 4.9, null], "600 K": [0.05, 0.5, 4.8, null], "900 K": [0.049, 0.48, 4.7, null]}}, "fermi_level_above_the_conduction_band_bottom_eV": {"300 K": [-0.06, 0.01, 0.15, null], "600 K": [-0.17, -0.04, 0.13, null], "900 K": [-0.3, -0.12, 0.11, null]}, "conductivity_mass_in_electron_masses": {"300 K": [0.51, 0.51, 0.53, null], "600 K": [0.52, 0.52, 0.54, null], "900 K": [0.53, 0.53, 0.55, null]}, "seebeck_mass_in_electron_masses": {"300 K": [0.5, 0.5, 0.5, null], "600 K": [0.5, 0.5, 0.51, null], "900 K": [0.51, 0.51, 0.52, null]}, "highest_power_factor_over_relaxation_time_1e10_W_per_m_K2_s": {"300 K": 2.9, "600 K": 8.2, "900 K": 15}, "doping_at_that_power_factor_per_cm3": {"300 K": 3e+19, "600 K": 9e+19, "900 K": 2e+20}, "seebeck_coefficient_at_that_power_factor_microvolt_per_K": {"300 K": -137, "600 K": -130, "900 K": -132}, "gap_of_these_bands_eV": 6.47}, "ground_state": {"method": "r²SCAN", "program": "our DFT code", "energy_above_hull_meV_per_atom": 2, "magnetic_order_without_4f_moments": "none"}, "notes_on_the_results": {"notes": ["The bands have a gap of 6.47 eV, against a gap of 6.47 eV without spin–orbit coupling. The 4f electrons of Er are held in the core. That leaves out their moments, which would scatter the carriers, and their levels, which may lie in the gap and trap them.", "Within 0.3 eV of their bottom, the conduction bands have minima at Γ (one valley).", "A null Seebeck coefficient at one doping is where the Fermi level would lie over 0.5 eV beyond the gap, which wasn't calculated."]}, "run_times": {"this_property": ["VASP, r²SCAN single point (16 atoms, 30 k-points, light settings): 1.7 min on 4 vCPUs (AMD EPYC).", "VASP, r²SCAN single point (16 atoms, 147 k-points): 3.3 min on 16 vCPUs (AMD EPYC).", "VASP, r²SCAN single point with band energies (16 atoms, 48 k-points, bands at 121 k-points): 15 min on 16 vCPUs (AMD EPYC).", "VASP, r²SCAN+SOC single point with band energies, 3 runs (16 atoms, 48 k-points): from 19 min (bands at 5 k-points) to 39 min (bands at 97 k-points) on 16 vCPUs (AMD EPYC), summing to 86 min.", "BoltzTraP2, band interpolation and Boltzmann transport (16 atoms, 20 bands, 132 irreducible k-points): 9 s on 4 vCPUs (Intel Xeon).", "BoltzTraP2, band interpolation and search for valleys (16 atoms, 20 bands, 132 irreducible k-points): 4 s on 4 vCPUs (Intel Xeon).", "Together these used 28 vCPU-hours."]}}